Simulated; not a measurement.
{"formula": "Ba2Ca(BO3)2", "space_group": "C2/m", "property": "surface energy and band edges", "of": {"face": "(1 1 -2)", "termination": "O, with O at 0.16 Å and Ba at 0.26 Å beneath it as cut"}, "method": {"name": "r²SCAN on a slab, with HSE06 for the band edges that are marked so", "program": "dft", "known_error": "In our tests on ten faces, ionisation energies were on average 0.4 eV off in HSE06 and 0.8 in r²SCAN, and up to 1.1 and 1.7 too low (MgO), and seven faces' affinities 0.3 and 0.4 eV off on average, and up to 0.9 and 1.2; the surface energy is untested."}, "notes": ["The band edges are the crystal's own, and leave out the face's states in the gap.", "The cut breaks 14.7 Ba–O (2.82 to 3.01 Å) and 3.7 Ca–O (2.31 Å) bonds per nm², for the two new faces together.", "The slab is bare and stoichiometric. A learned potential (PET-OMat) chose its cut and starting positions, from which r²SCAN relaxed it, with its middle held. A reconstruction may have been missed.", "The remaining notes are on the crystal's structure and ground state.", "The gap in r²SCAN is typically 20 to 30% too narrow, by our tests."], "caution": "Some of these results are doubtful; see the notes after them.", "structure": {"cell": {"a": 9.674, "b": 5.446, "c": 6.64, "beta": 119.52}, "sites": [["Ba", "4i", 0.2115, 0, 0.6843], ["Ca", "2a", 0, 0, 0], ["B", "4i", 0.4371, 0, 0.2449], ["O", "4i", 0.2771, 0, 0.1763], ["O", "8j", 0.0176, 0.2805, 0.2733]], "relaxed_in": "r²SCAN", "starting_structure": "a measured one from the Crystallography Open Database", "slab": {"atoms": 66, "thickness_A": 16.8, "surface_cell": {"a": 5.55, "b": 10.13, "gamma": 74.9}}}, "values": {"surface_energy_J_per_m2": 0.58, "ionisation_energy_eV": 4.86, "electron_affinity_eV": 0.04, "ionisation_energy_hse06_eV": 5.64, "electron_affinity_hse06_eV": -0.25, "filled_surface_states_above_valence_top_eV": 0.21, "tensile_surface_stress_averaged_over_directions_N_per_m": -0.1, "outer_atoms_move_out_from_slab_middle_A": {"O": -0.7}}, "ground_state": {"method": "r²SCAN", "program": "dft", "energy_above_hull_meV_per_atom": 0, "magnetic_order": "none"}, "notes_on_the_results": {"notes": ["The slab's lowest empty level lies 0.5 eV below the crystal's conduction band. It isn't counted as a state of the face, since it is bound by under 0.7 eV, if at all, and so probably spreads into the vacuum.", "The surface stress isn't converged with thickness: a thinner slab gives 0.3 N/m."]}, "run_times": {"this_property": ["The learned potential PET-OMat, first guess at the structure, which DFT may not use (11 atoms): 15 s on 4 vCPUs (AMD EPYC).", "The learned potential PET-OMat, screening and relaxations of candidate slabs, 3 runs (at most 128 atoms): from 2.0 min (1 face) to 5.2 min (12 faces) on 16 vCPUs, summing to 9.6 min.", "r²SCAN relaxation in a fixed cell, 6 runs (cell with vacuum): from 11 s (22 atoms, 9 k-points, 6 steps) to 49 s (66 atoms, 6 k-points, 8 steps) on 16 vCPUs (AMD EPYC), summing to 2.5 min.", "r²SCAN single point, 7 runs: from 7 s (11 atoms, 72 k-points) to 25 s (33 atoms, 9 k-points, cell with vacuum) on 4 vCPUs (AMD EPYC), summing to 1.8 min.", "r²SCAN single point, 5 runs (cell with vacuum): from 14 s (44 atoms, 6 k-points) to 26 s (66 atoms, 8 k-points) on 16 vCPUs (AMD EPYC), summing to 98 s.", "r²SCAN single point with band energies, 3 runs (cell with vacuum): from 34 s (33 atoms, 16 k-points, bands at 24 k-points) to 58 s (66 atoms, 8 k-points, bands at 22 k-points) on 16 vCPUs (AMD EPYC), summing to 2.5 min.", "r²SCAN single point with band energies, 2 runs (11 atoms, bands at 1 k-point): 5 s (36 k-points) and 10 s (48 k-points) on 4 vCPUs (AMD EPYC).", "HSE06 single point (11 atoms, 36 k-points): 7 s on 16 vCPUs (AMD EPYC).", "HSE06 single point, 3 runs (cell with vacuum): from 2.0 min (22 atoms, 9 k-points) to 15 min (44 atoms, 6 k-points) on 16 vCPUs (AMD EPYC), summing to 20 min.", "Together these used 10 vCPU-hours.", "These runs were for 3 cuts of its faces together."]}}